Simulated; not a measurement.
{"material": "amorphous Si₈₂Al₁₈ oxynitride with 68% N", "nominal_atomic_percent": {"Al": 7.42, "N": 39.96, "O": 18.81, "Si": 33.81}, "how_its_cells_were_made": "The learned potential PET-MAD-S 1.6 cooled 6 melts of about 98 atoms (starting temperature 3700 to 4000 K) at 82 to 89 K/ps, with its pressure corrected to DFT's, to 45% of their starting temperature, and then to 300 K in a few ps. VASP, in r²SCAN+rVV10 without spin, then relaxed each glass's atoms and volume at 0 K. Springs kept the hot anions from pairing. So fast a quench leaves more disorder than a real glass has, and the composition may really crystallise or unmix.", "cell": "Number 4 of 6. One cell's values scatter about the glass's.", "atoms_in_the_cell": {"Al": 7, "N": 39, "O": 18, "Si": 33}, "structure": {"method": "A learned potential's quench, last relaxed in r²SCAN+rVV10 by our DFT code.", "cubic_cell_side_angstrom": 10.388, "positions_angstrom": {"Al": [[3.6, 2.38, 0.77], [1.54, 9.22, 9.47], [8.27, 4.97, 5.22], [0.51, 4.11, 9.22], [4.67, 0.01, 10.31], [2.14, 6.74, 2.97], [8.76, 8.41, 6.21]], "N": [[9.45, 5.32, 9.36], [8.1, 5.78, 3.39], [5.76, 9.47, 6.11], [1.31, 2.44, 4.25], [10.25, 4.12, 2.61], [4.15, 6.91, 1.99], [0.16, 8.83, 5.87], [3.17, 7.24, 4.42], [8.34, 9.49, 7.72], [2.56, 4.91, 2.79], [3.04, 9.06, 0.27], [5.89, 7.09, 4.49], [4.36, 6.66, 6.78], [1.42, 6.3, 6.15], [6.42, 1.03, 3.97], [9.01, 1.97, 4.04], [10.13, 1.14, 6.4], [9.23, 6.5, 6.05], [1.11, 2.38, 9.5], [5.73, 0.16, 8.71], [4.18, 6.7, 9.58], [0.11, 8.08, 9.47], [6.34, 7.69, 7.68], [7.12, 4.93, 0.67], [5.55, 8.84, 0.44], [1.04, 4.13, 7.52], [6.47, 5.22, 8.73], [4.81, 1.16, 1.41], [1.65, 10.3, 8.03], [9.55, 1.88, 1.14], [7.15, 2.31, 9.99], [8.21, 9.87, 0.2], [1.57, 5.51, 10.11], [7.89, 8.81, 4.6], [9.76, 4.02, 5.55], [5.09, 9.39, 3.44], [4.2, 4.23, 0.49], [1.96, 2.46, 1.64], [7.89, 7.49, 9.93]], "O": [[0.99, 0.02, 0.57], [3.2, 4.49, 5.76], [7.54, 3.2, 2.6], [7.04, 3.7, 5.1], [9.9, 6.51, 1.32], [5.47, 4.7, 2.86], [5.31, 2.94, 8.63], [3.39, 1.27, 9.71], [9.31, 1.15, 9.03], [2.17, 0.19, 5.43], [2.85, 2.24, 7.27], [7.46, 1.64, 7.26], [0.34, 6.63, 3.75], [1.47, 8.06, 2.06], [3.87, 1.57, 3.91], [3.49, 4.6, 8.33], [2.16, 10.38, 2.89], [7.32, 7.9, 2.15]], "Si": [[9.75, 5.75, 2.7], [4.96, 0.72, 3.0], [0.13, 6.45, 10.15], [6.35, 1.71, 8.55], [5.53, 7.72, 6.13], [3.2, 5.29, 9.76], [3.09, 6.16, 5.75], [0.97, 10.22, 6.44], [0.19, 5.14, 6.53], [5.3, 6.42, 8.27], [1.53, 3.55, 2.86], [2.21, 1.46, 8.55], [9.21, 2.75, 2.54], [6.13, 3.86, 9.84], [4.1, 5.11, 2.05], [8.87, 0.85, 7.52], [0.81, 1.72, 0.63], [8.41, 1.22, 0.02], [7.16, 8.57, 0.68], [6.99, 4.77, 2.31], [2.66, 3.84, 7.15], [6.41, 9.8, 4.57], [6.45, 9.41, 7.71], [10.22, 2.41, 5.19], [7.35, 2.39, 4.22], [8.91, 8.75, 9.38], [7.38, 7.47, 3.69], [4.26, 7.82, 0.47], [2.36, 1.08, 4.11], [4.56, 7.74, 3.55], [1.97, 9.48, 1.6], [0.34, 7.27, 5.35], [7.83, 5.79, 9.71]]}}, "density": {"method": "The volume that VASP's r²SCAN+rVV10 gave after the learned potential's quench.", "known_error": "It was 4% from the measured density (root mean square) in 45 oxide glasses and dense films.", "g_per_cm3": 2.89}, "thermal_conductivity": {"method": "Calculated by the harmonic theory of Allen and Feldman, in r²SCAN+rVV10 without spin, by our plane-wave PAW DFT code. That relaxed the cell's atoms again at its volume, to 0.003 eV/Å, and found its force constants by perturbation theory, at 500 eV and Γ. They were interpolated to 4×4×4 wavevectors, with the long-ranged forces of the Born charges. A mode's diffusivity sums its couplings to the others by the heat flux, and we gave that sum's delta function a Gaussian's standard deviation of 1.8 meV, which is four spacings of the lower half of the modes. The modes have Bose–Einstein statistics, and the structure is frozen at every temperature. Anharmonicity, the long free paths of sound waves, any electrons' heat and a film's interfaces are left out.", "known_error": "It usually reads low, and it failed its check on films. For about 55 bulk oxide glasses at room temperature, it gave a median 0.8 of the measured value, and 0.65 to 1.1 for eight in ten. About a quarter of those were measured as diffusivities, which we multiplied by our own heat capacities. For 19 oxide and nitride films the median was 0.8 too, but that range was 0.5 to 1.6, and it predicted the changes between one laboratory's films no better than assuming none. In–Zn and In–Ga–Zn oxides read 0.45 to 0.75, and no oxide of Hf or Zr could be checked. Other temperatures are nearly unchecked, and the cold values can be much lower still, as Si₃N₄'s was at 100 K.", "cautions": ["Some of these results are doubtful; see the notes after them."], "at_300_k_w_per_m_k": 1.25, "along_x_y_and_z_at_300_k_w_per_m_k": [1.2, 1.38, 1.16], "by_temperature_w_per_m_k": {"100 K": 0.464, "150 K": 0.744, "200 K": 0.961, "250 K": 1.12, "300 K": 1.25, "400 K": 1.41, "500 K": 1.51, "600 K": 1.58}, "notes_on_the_results": {"cautions": ["In this cell, halving or doubling the Gaussian changes the value at 100 K by 18%."]}}, "dielectric_response": {"method": "Perturbation theory in r²SCAN+rVV10 by our DFT code, on a shifted 2×2×2 mesh, with the ions' part from the harmonic modes at Γ. One soft mode can dominate that part in a cell.", "known_error": "These weren't themselves checked against measurements. In 356 oxide cells both constants were a median 2% above those of a method in VASP, whose static constant erred by about 25% against measured oxides. That one was 1.6 to 1.8 times too high for five of nine films with much La or Zr, and only 0.4 to 0.6 of the four highest measured constants, those of Nb₂O₅, SrTa₂O₆, LaLuO₃ and a bismuth borate.", "electronic_dielectric_constant": 3.53, "static_dielectric_constant": 7.28, "mean_born_charges_e": {"Al": 2.7, "N": -2.32, "O": -1.93, "Si": 3.22}}, "run_times": ["r²SCAN+rVV10 relaxation, perturbation theory with a field and Allen–Feldman sums in our DFT code (97 atoms): 329 s on 16 vCPUs (AMD EPYC)."]}